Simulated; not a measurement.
{"formula": "Ti2Ni2Pt2ZnAl", "space_group": "P-4m2", "property": "plasma frequency and Fermi velocity", "method": {"name": "r²SCAN", "program": "The DFT code and BoltzTraP2 26.3.1", "known_error": "In our tests on 28 metals, its plasma frequencies missed the measured ones by 13% in the median and were mostly too high, most of all in the magnets Fe and FeSn, at 1.7 and 2.6 times the measured."}, "notes": ["BoltzTraP2 interpolated the bands from 180 irreducible k-points. The sums over the Fermi surface are at 300 K, without spin–orbit coupling. The plasma frequency is Drude's, unscreened. All electrons are taken to have one mean free path λ, which isn't calculated. Correlations that make electrons heavier are left out."], "values": {"plasma_frequency_eV": 4.04, "rms_fermi_velocity_1e5_m_per_s": 3.53, "resistivity_times_mean_free_path_1e-16_ohm_m2": 10.8, "lowest_plasma_frequency_eV": 4.04, "highest_plasma_frequency_eV": 4.05, "resistivity_times_mean_free_path_along_best_axis_1e-16_ohm_m2": 10.7, "resistivity_times_mean_free_path_along_worst_axis_1e-16_ohm_m2": 10.9}, "structure": {"cell": {"a": 4.278, "c": 6.033}, "sites": [["Ti", "1a", 0, 0, 0], ["Ti", "1c", 0.5, 0.5, 0.5], ["Ni", "2g", 0, 0.5, 0.2472], ["Pt", "2g", 0, 0.5, 0.7428], ["Zn", "1b", 0.5, 0.5, 0], ["Al", "1d", 0, 0, 0.5]], "relaxed_in": "r²SCAN", "starting_structure": "a calculated one from the Open Quantum Materials Database"}, "ground_state": {"method": "r²SCAN", "program": "dft", "energy_above_hull_meV_per_atom": 30, "magnetic_order": "none"}, "notes_on_the_results": {"notes": ["The plasma frequency is 4.05 eV in the ab plane and 4.04 along c, with a root mean square of 4.04. On their own k-mesh, these sums have 0.69 states per eV and atom at the Fermi level.", "The resistivity times λ is 10.7 × 10⁻¹⁶ Ω m² in the ab plane and 10.9 along c, with a harmonic mean of 10.8."]}, "run_times": {"this_property": ["r²SCAN single point with band energies, 2 runs (8 atoms, 392 k-points): 18 s (bands at 75 k-points) and 26 s (bands at 180 k-points) on 4 vCPUs (AMD EPYC).", "r²SCAN single point with band energies (8 atoms, 392 k-points, bands at 320 k-points): 16 s on 16 vCPUs (AMD EPYC).", "BoltzTraP2, band interpolation and Boltzmann transport, 2 runs (8 atoms, 6 bands): 5 s (75 irreducible k-points) and 5 s (180 irreducible k-points) on 4 vCPUs (AMD EPYC).", "Together these used 7.9 vCPU-minutes."]}}